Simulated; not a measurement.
{"formula": "K4NaCe3S8", "space_group": "R-3m", "property": "Bader charges", "method": {"name": "r²SCAN+rVV10, with Bader's analysis of the density", "program": "our DFT code", "known_error": "In our tests on over 100 crystals, our DFT code's and VASP's mean charges of an element differed by 0.01 e in the median, and by about 0.3 e at most, in perchlorates, where our DFT code's match a calculation with all the electrons."}, "notes": ["A Bader charge is not an oxidation state: in a salt it's usually smaller, and in an alloy it also counts how the atoms share the space.", "Our own script averages the atoms' charges, and gives any maximum of the density on a bond between two like atoms of a non-metal or metalloid to those atoms.", "Electrons between the atoms, as in an electride, count as an atom's unless the density has a maximum there.", "The remaining notes are on the crystal's structure and ground state.", "r²SCAN leaves the 4f electron of trivalent Ce at the Fermi level, which can make an insulator a metal. A partly filled 4f shell has several states in r²SCAN, and a calculation can end in one that is up to 0.1 eV per atom above the lowest.", "r²SCAN+rVV10 can give a metal moments that are too large, or that the real one lacks, and can choose the wrong order."], "caution": "The crystal's structure or ground state is in some doubt; see the notes after the results.", "structure": {"cell": {"a": 8.281, "c": 21.626}, "sites": [["K", "3a", 0, 0, 0], ["K", "9e", 0.5, 0, 0], ["Na", "3b", 0, 0, 0.5], ["Ce", "9d", 0.5, 0, 0.5], ["S", "6c", 0, 0, 0.2364], ["S", "18h", 0.1583, 0.8417, 0.0988]], "relaxed_in": "r²SCAN+rVV10", "starting_structure": "a calculated one from the Alexandria database"}, "values": {"mean_charges_e": {"K": 0.81, "Na": 0.86, "Ce": 1.96, "S": -1.25}, "mean_basin_volumes_Å3": {"K": 21.2, "Na": 9.3, "Ce": 19.2, "S": 34.6}}, "ground_state": {"method": "r²SCAN+rVV10", "program": "our DFT code", "energy_above_hull_meV_per_atom": 13, "magnetic_order": "antiferromagnetic", "kind_of_order_is_decided_in_this_method": false}, "notes_on_the_results": {"notes": ["The remaining notes are on the crystal's structure and ground state.", "The magnetic order is undecided, since the lowest states are too close to rank with confidence.", "The ground state's Fermi level lies less than 0.1 eV above a gap of about 1.0 eV, with 2 electrons between them for every 32 atoms, and less than 0.1 eV below a gap of about 0.4 eV, with 4 holes between them for every 32 atoms."]}, "run_times": {"this_property": ["Our DFT code, r²SCAN+rVV10 single point with Bader charges (32 atoms, 256 k-points, spin-polarised): 20 min on 16 vCPUs (Intel Xeon)."]}}